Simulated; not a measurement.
{"formula": "MgTi2O5", "space_group": "Cmc2_1", "property": "lattice thermal conductivity", "of": {"temperature_K": 300}, "method": {"name": "the phonons' Boltzmann equation with three-phonon, four-phonon and isotope scattering, and wave-like tunnelling between branches, on forces from r²SCAN", "program": "The DFT code, phono3py 4.13 and FourPhonon 1.3, with our own scripts for the force constants", "known_error": "In our test of r²SCAN near 300 K on 44 crystals that are bonded in three dimensions, it lay typically 13% above single crystals' measured values and 50% above polycrystals', and one in ten was off by a factor of 2."}, "notes": ["The crystal is taken as perfectly ordered, and any mixing of its elements on one kind of site, as in a solid solution, would usually lower the conductivity, and greatly if their masses differ widely.", "The conductivity is a mean over directions, for the perfect lattice as it is at 0 K, whether or not that survives to this temperature.", "The force constants were fitted to the forces in 86 randomly displaced supercells, with Born charges found by perturbation theory with r²SCAN.", "The strongest bonds set the cubic forces' share, which says little of a loosely held atom.", "The carriers' medians are weighted by the heat that each mode carries, and that of the free path needn't be the product of the other two. These medians follow whichever modes still carry the heat, so more scattering can raise them.", "Branches are counted from the lowest at each wavevector.", "The phonons' mesh has 550 wavevectors, and a listed mode's share of the heat is that of all its equivalent wavevectors together. The modes nearest Γ also stand for the longer waves that the mesh misses, so their shares, and those of the lowest frequencies, depend on the mesh.", "Tunnelling between branches is in the conductivity, and is left out of the shares of the heat and of the medians.", "An element's sites are numbered in the order in which the structure lists them.", "Wavevectors q are in the reciprocal axes of the conventional cell.", "The remaining notes are on the crystal's structure and ground state.", "In a wide-gap oxide of Ti, V, Nb, Ta, Mo or W, the gap in r²SCAN is typically 0 to 15% below the measured edge of absorption, by our tests."], "structure": {"cell": {"a": 3.742, "b": 9.848, "c": 9.85}, "sites": [["Mg", "4a", 0, 0.1438, 0], ["Ti", "4a", 0, 0.1348, 0.3787], ["Ti", "4a", 0, 0.1852, 0.6824], ["O", "4a", 0, 0.043, 0.8141], ["O", "4a", 0, 0.0482, 0.5527], ["O", "4a", 0, 0.2539, 0.1974], ["O", "4a", 0, 0.2935, 0.5129], ["O", "4a", 0, 0.3186, 0.8549]], "relaxed_in": "r²SCAN", "starting_structure": "a calculated one from the Materials Project"}, "values": {"conductivity_W_per_m_K": 6.3, "conductivity_by_axis_W_per_m_K": {"a": 7.1, "b": 5.3, "c": 6.4}, "isotopically_pure_conductivity_W_per_m_K": 6.3, "conductivity_in_100_nm_grains_W_per_m_K": 4.2, "conductivity_by_axis_within_one_100_nm_grain_W_per_m_K": {"a": 5.2, "b": 3.2, "c": 4.1}, "frequency_below_which_heat_is_carried_in_100_nm_grains_cm-1": {"50%": 98, "90%": 314}, "percent_of_heat_by_the_lowest_three_branches_in_100_nm_grains": 64, "lattice_thermal_diffusivity_mm2_per_s": 2.3, "isochoric_heat_capacity_MJ_per_m3_K": 2.68, "heat_carriers": {"median_free_path_nm": 41, "median_speed_km_per_s": 4.1, "median_lifetime_ps": 7.5, "percent_of_heat_capacity_that_carries_half_the_heat": 0.41}, "frequency_below_which_heat_is_carried_cm-1": {"50%": 73, "90%": 267}, "percent_of_heat_by_frequency_cm-1": {"0 to 50": 29, "50 to 100": 39, "100 to 150": 14, "150 to 200": 4, "200 to 250": 3, "250 to 300": 4, "300 to 350": 3, "over 350": 4}, "percent_of_heat_by_branch": {"1": 35, "2": 25, "3": 17, "4": 3, "5": 2, "6": 1, "7 to 48": 17}, "modes_that_carry_the_most_heat": [{"branch": 1, "at": "q = (0, 1/5, 1/5)", "equivalent_wavevectors": 4, "frequency_cm-1": 42, "speed_km_per_s": 4.6, "lifetime_ps": 56, "percent_of_heat": 5.5}, {"branch": 2, "at": "q = (0, 0, 1/5)", "equivalent_wavevectors": 2, "frequency_cm-1": 36, "speed_km_per_s": 5.2, "lifetime_ps": 76, "percent_of_heat": 5.2}, {"branch": 1, "at": "q = (0, 1/5, 0)", "equivalent_wavevectors": 2, "frequency_cm-1": 23, "speed_km_per_s": 3.4, "lifetime_ps": 180, "percent_of_heat": 5.1}, {"branch": 1, "at": "q = (1/11, 0, 0)", "equivalent_wavevectors": 2, "frequency_cm-1": 27, "speed_km_per_s": 3.7, "lifetime_ps": 97, "percent_of_heat": 4.2}, {"branch": 3, "at": "q = (0, 1/5, 0)", "equivalent_wavevectors": 2, "frequency_cm-1": 59, "speed_km_per_s": 8.6, "lifetime_ps": 17, "percent_of_heat": 3.1}, {"branch": 2, "at": "q = (1/11, 0, 0)", "equivalent_wavevectors": 2, "frequency_cm-1": 41, "speed_km_per_s": 4.8, "lifetime_ps": 40, "percent_of_heat": 3.0}, {"branch": 3, "at": "q = (1/11, 1/5, 0)", "equivalent_wavevectors": 4, "frequency_cm-1": 89, "speed_km_per_s": 8.0, "lifetime_ps": 7.5, "percent_of_heat": 2.4}, {"branch": 3, "at": "q = (1/11, 1/5, 1/5)", "equivalent_wavevectors": 8, "frequency_cm-1": 107, "speed_km_per_s": 7.3, "lifetime_ps": 4.5, "percent_of_heat": 2.0}], "heat_capacity_weighted_anharmonic_linewidth_percent_of_frequency": 3.6, "cubic_forces_at_classical_thermal_displacements_percent_of_harmonic": 14, "four_phonon_percent_of_heat_carrying_phonons_scattering": 10, "tunnelling_percent_of_conductivity": 12}, "ground_state": {"method": "r²SCAN", "program": "dft", "energy_above_hull_meV_per_atom": 23, "magnetic_order": "none"}, "notes_on_the_results": {"notes": ["The conductivity would be 11% higher without four-phonon scattering, and unchanged in the relaxation-time approximation.", "Our own correction for the longest sound waves, which phono3py's mesh samples poorly, gives 16% of the conductivity.", "The grains' walls are taken to scatter every phonon. The conductivity in grains includes 0.78 W/(m K) of tunnelling, which was calculated again with the walls' scattering added to the modes' widths. The values by axis within one grain include tunnelling.", "Tunnelling isn't calculated again for the mean values without four-phonon scattering and with one isotope of each element, but is held at 0.78 W/(m K).", "By the fitted force constants, the lowest optical mode at Γ is 124 cm⁻¹, moving the atoms mostly along b, with 71% of its kinetic energy on Ti (40% on Ti1 and 31% on Ti2) and 28% on O; and the lowest mode of the waves that double the cell, at q = (0, 0, 1/2), is 70 cm⁻¹, moving the atoms mostly along b, with 52% of its kinetic energy on Ti (26% on Ti2 and 26% on Ti1) and 38% on O. A mode can be low because its atoms are heavy, so these shares needn't show which atom is held most loosely.", "A separate calculation of its harmonic spectrum, by frozen waves, found no imaginary mode at its own wavevectors.", "The remaining notes are on the crystal's structure and ground state.", "The crystal lies 23 meV per atom above another structure of this formula, one from the Materials Project in space group Cmcm."]}, "run_times": {"this_property": ["Drawing of randomly displaced supercells: 2 s on 4 vCPUs (AMD EPYC).", "r²SCAN single point, 84 runs: from 9 s (64 atoms, 6 k-points) to 23 s (80 atoms, 8 k-points) on 16 vCPUs (AMD EPYC), summing to 20 min.", "r²SCAN single point, 6 runs (48 atoms): from 16 s to 20 s (both of those: 2×2×2 k-mesh) on 4 vCPUs (AMD EPYC), summing to 1.8 min.", "r²SCAN DFPT permittivity and Born charges with their ground state (16 atoms, 48 k-points, further k-points of its own for the field's response): 15 s on 16 vCPUs (AMD EPYC).", "phono3py and FourPhonon, phonon Boltzmann transport with three-phonon scattering and randomly sampled four-phonon processes, after a fit of force constants to given forces (16 atoms, 550 three-phonon q-points): 4.4 min on 16 vCPUs (Intel Xeon).", "Together these used 6.7 vCPU-hours."]}}